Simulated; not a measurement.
{"property": "XPS core-level shifts at a defect", "host": "Hf₀.₅Zr₀.₅O₂ in hafnia's polar orthorhombic form, with Hf and Zr in alternate (001) planes", "formula": "HfZrO4", "space_group": "Pc", "defect": "Sc on a site of Hf next to a vacancy of O", "symbol": "Sc_Hf–v_O(-1)", "charge": -1, "series": ["Core-level shifts of Sc in Hf₀.₅Zr₀.₅O₂ in hafnia's polar orthorhombic form, with Hf and Zr in alternate (001) planes", "Core-level shifts of the host's atoms around a guest on a site of Hf next to a vacancy of O in Hf₀.₅Zr₀.₅O₂ in hafnia's polar orthorhombic form, with Hf and Zr in alternate (001) planes"], "method": "Every value is calculated by DFT, and not measured, in the plane-wave PAW program VASP 6.6.1. The cell has 144 sites, on a lattice from r²SCAN in our DFT code, with one mean-value k-point, a cutoff of 410 eV and the PAW files Hf_sv_GW, O, Sc_sv and Zr_sv. The start is the lowest state of this charge in an earlier search of many sites, shapes and spins, in r²SCAN and HSE06. Its relaxation is in the meta-GGA r²SCAN, as a closed shell. That state's bonds, charges and core levels are used to choose at most three atoms, within 5.5 Å of the defect. On that structure, r²SCAN, the screened hybrid HSE06 and the GGA PBEsol give each one's binding energy as the difference of two total energies (ΔSCF), without and with a whole core hole. Its electron leaves the cell, the valence electrons relax, and the atoms and the other core electrons are held. The hole has no spin, and there is no spin–orbit coupling. Such an energy holds a constant of the PAW file, so only its shift is given, from a reference in the same supercell. Our own code aligns each cell with the perfect one by its far atoms' core levels, and takes out the potential of a charged defect's images, as Kumagai and Oba's point charges (Phys. Rev. B 89, 195205) in the crystal's calculated static permittivity. Bader charges are from critic2, with the smooth valence density summed in the whole density's basins, so they can differ from all-electron ones. The warm-ups start from neutral atoms' density, which in a charged cell draws a harmless warning from VASP's mixer (BRMIX).", "definitions": "A positive shift is to a higher binding energy. It's that between two peaks of one sample, with one Fermi level, in the limit of few defects. A defect that moves the Fermi level also moves all the peaks together, which isn't counted. A charged defect's own potential is counted, with no screening by free carriers or by a nearby defect of the other sign. The initial-state part is from the Kohn–Sham core level in the ground state, and the screening part is the rest, which is negative where the electrons screen the hole better than at the reference. The final state is the one that an SCF with a closed shell reached, and there are no satellites, widths or intensities. Few atoms lie beside a dilute defect, so a shift doesn't show that its peak could be seen. A small v is a vacancy.", "lab_check": "This method missed its lab check, whose mark was a mean miss of 25%. On 36 shifts of a host's atom with one or two known bonds changed, r²SCAN's mean miss was 0.63 eV, or 56% of the measured shifts' mean size (59% in HSE06 and 52% in PBEsol). Of the 34 that were measured at 0.3 eV or more, it gave 33 the right sign and 1 almost no shift, but it gave the smaller shift of Si–H in silicon the wrong sign. All are lines of O, C, Si, Ge or As, so no metal's line was checked, and none was measured at a lone defect in a bulk crystal. They are of the same bond at a surface, at an interface or in a film, where its strain, screening and charge differ. Our shift was too large in 13 of the 14 where our defect was charged (mostly O–H), and too small in 15 of the 22 where it was neutral. On 6 shifts between two forms of a guest, mostly in heavily doped or implanted samples, r²SCAN's mean miss was 2.55 eV (89%), with every sign right. Most of that miss is from two shifts in SiO₂ between forms of opposite charge, which it made about 2.5 times too large.", "known_error": "In our tests in r²SCAN, a cell about twice as large moved 35 shifts at 16 charged defects by a mean 0.02 eV (1.5% of their mean size) and at most 0.08, and 12 shifts at 6 neutral ones by a mean 0.04 eV (6%) and at most 0.15, at a deep defect in silicon. A cutoff of 600 eV with harder PAW files for the light elements moved 20 shifts by a mean 0.01 eV (0.7%). Like atoms' core levels in the perfect cells differ by up to 0.04 eV, and mostly by under 0.01, so a shift of under 0.1 eV means little. Searching 61 defects again, with three times the random moves, found a lower state at 7 of their 183 stable charges (4%).", "notes": ["Any electrons in the empty site are counted in its neighbours' Bader charges, and can be shared out unevenly among like atoms, so only their sum is reliable.", "In our tests on a few gas molecules, this PAW file for Hf, with its frozen core, made Hf 4f shifts from the HfO₂ molecule's line about 0.3 eV (19%) larger than all-electron ΔSCF's in PySCF."], "lines": [{"line": "Sc 2p", "atom": "Sc1", "which": "the defect's own Sc", "neighbours_in_r²SCAN": "6 O at 2.06 to 2.25 Å", "Bader_charge_in_r²SCAN_e": 2.06, "against": "the line of Sc_Hf(-1) in the same crystal", "shift_eV": {"r²SCAN": -1.01, "HSE06": -1.11, "PBEsol": -0.93}, "agreement_between_methods": "The three methods agree on the sign. They span 0.18 eV, or 18% of their mean size.", "parts_in_r²SCAN_eV": {"initial_state": -0.33, "screening": -0.68}, "alignment_and_images_included_in_r²SCAN_eV": -0.04, "reference_sites_in_r²SCAN": [{"neighbours": "7 O at 2.07 to 2.33 Å", "Bader_charge_e": 2.12}]}, {"line": "O 1s", "atom": "O7", "which": "the O whose bonds the defect changes most, or one of several such, which is on or near a site of its own, 2.1 Å from the nearest part of the defect", "neighbours_in_r²SCAN": "1 Hf at 2.01 Å, 1 Zr at 2.12 Å and 1 Sc at 2.14 Å", "Bader_charge_in_r²SCAN_e": -1.32, "against": "the line of O on the same kind of site in the perfect crystal", "shift_eV": {"r²SCAN": -0.37, "HSE06": -0.38, "PBEsol": -0.36}, "shift_from_the_mean_line_of_all_its_sites_eV": {"r²SCAN": -0.59, "HSE06": -0.62, "PBEsol": -0.59}, "agreement_between_methods": "The three methods agree on the sign. They span 0.02 eV, or 5% of their mean size.", "parts_in_r²SCAN_eV": {"initial_state": -0.32, "screening": -0.05}, "alignment_and_images_included_in_r²SCAN_eV": -0.24, "reference_sites_in_r²SCAN": [{"share": 0.25, "neighbours": "2 Hf at 2.12 to 2.24 Å and 2 Zr at 2.15 to 2.26 Å", "Bader_charge_e": -1.34, "shift_from_the_mean_eV": 0.21}, {"share": 0.25, "neighbours": "2 Hf at 2.13 to 2.25 Å and 2 Zr at 2.13 to 2.26 Å", "Bader_charge_e": -1.34, "shift_from_the_mean_eV": 0.23}, {"is_this_atom's": true, "share": 0.25, "neighbours": "2 Hf at 2.04 to 2.13 Å and 1 Zr at 2.17 Å", "Bader_charge_e": -1.32, "shift_from_the_mean_eV": -0.22}, {"share": 0.25, "neighbours": "2 Zr at 2.04 to 2.16 Å and 1 Hf at 2.13 Å", "Bader_charge_e": -1.32, "shift_from_the_mean_eV": -0.22}]}, {"line": "Hf 4f", "atom": "Hf4", "which": "the Hf whose bonds the defect changes most, or one of several such, which is on or near a site of its own, 2.1 Å from the nearest part of the defect", "neighbours_in_r²SCAN": "6 O at 2.05 to 2.19 Å", "Bader_charge_in_r²SCAN_e": 2.11, "against": "the line of Hf in the perfect crystal", "shift_eV": {"r²SCAN": -1.0, "HSE06": -1.04, "PBEsol": -0.85}, "agreement_between_methods": "The three methods agree on the sign. They span 0.19 eV, or 20% of their mean size.", "parts_in_r²SCAN_eV": {"initial_state": -0.53, "screening": -0.47}, "alignment_and_images_included_in_r²SCAN_eV": -0.24, "reference_sites_in_r²SCAN": [{"neighbours": "7 O at 2.04 to 2.25 Å", "Bader_charge_e": 2.66}]}], "structure_in_r²SCAN": {"shape": "One Sc lies on a 7-fold site of Hf, with 6 O at 2.06 to 2.25 Å. A 4-fold site of O is empty, 2.34 Å from the Sc. The empty site of O is of kind 2 of 4, which has 2 Hf at 2.13 to 2.25 Å and 2 Zr at 2.13 to 2.26 Å in the perfect crystal.", "largest_force_eV_per_Å": 0.02, "triplet_above_the_closed_shell_at_this_structure_and_k_point_eV": 1.19, "nearest_and_most_shifted_atoms": {"columns": "atom, x, y and z (Å from the defect's middle), Bader charge (e), and initial-state shift (eV; Hf 4f, O 1s, Sc 2p and Zr 3d) from its own site in the perfect crystal, or for one of the defect's own atoms from its reference", "rows": ["Sc1 0.816 0.520 0.655 +2.06 -0.33", "O2 -0.176 2.119 -0.172 -1.34 -0.29", "Zr3 -2.152 0.440 -1.917 +2.31 -0.44", "Hf4 -1.880 -1.865 0.554 +2.11 -0.53", "O5 -0.657 -0.520 1.775 -1.36 -0.27", "O6 1.304 1.474 2.497 -1.32 -0.27", "O7 2.523 1.532 -0.155 -1.32 -0.32", "O8 1.792 -0.882 -0.660 -1.37 -0.32", "Zr9 0.441 -1.882 -1.887 +2.42 -0.57", "O10 2.033 -0.907 1.890 -1.33 -0.27", "O11 -0.597 -0.493 -3.125 -1.36 +0.04", "O12 -0.141 -2.876 -0.086 -1.34 -0.03", "O13 -3.437 -0.904 -0.647 -1.35 -0.05", "O14 -2.746 1.450 -0.079 -1.33 -0.12", "O15 -1.335 -2.913 -2.700 -1.33 -0.17", "O16 -1.346 2.181 2.424 -1.32 -0.13"]}, "references": {"Sc_Hf(-1)": "One Sc lies on a 7-fold site of Hf, with 7 O at 2.07 to 2.33 Å."}, "primitive_cell_Å": ["0.0000 5.0511 0.0000", "-0.0077 0.0000 5.0781", "5.2654 0.0000 -0.0080"], "supercell_matrix": [[-2, 1, -1], [1, -2, -1], [-1, -2, 1]], "nearest_image_Å": 12.5}, "run_times": ["r²SCAN relaxation in VASP, with core levels and a triplet's single point, 2 runs (143 to 144 atoms): 953 to 1,208 s each on 16 vCPUs (Intel Xeon).", "r²SCAN relaxation of the perfect cell in VASP, with core levels (144 atoms): 748 s on 16 vCPUs (AMD EPYC).", "r²SCAN single point in VASP, and its Bader charges in critic2, 3 runs (143 to 144 atoms): 243 to 1,117 s each on 16 vCPUs (AMD EPYC, Intel Xeon).", "r²SCAN single points without a core hole and with each, in VASP, from a semilocal warm-up, 4 runs (143 to 144 atoms): 438 to 2,690 s each on 16 vCPUs (AMD EPYC).", "HSE06 single point without a core hole, in VASP, from a semilocal warm-up, 3 runs (143 to 144 atoms): 1,276 to 1,552 s each on 16 vCPUs (AMD EPYC).", "HSE06 single point with a core hole, in VASP, from a semilocal warm-up, 9 runs (143 to 144 atoms): 953 to 1,659 s each on 16 vCPUs (AMD EPYC, Intel Xeon).", "PBEsol single points without a core hole and with each, in VASP, from a semilocal warm-up, 4 runs (143 to 144 atoms): 208 to 1,286 s each on 16 vCPUs (AMD EPYC, Intel Xeon).", "PBEsol single point without a core hole, in VASP, from a semilocal warm-up (144 atoms): 122 s on 16 vCPUs (AMD EPYC)."]}